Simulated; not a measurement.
{"formula": "Y2Cu2Au", "space_group": "C2/m", "property": "Bader charges", "method": {"name": "r²SCAN, with Bader's analysis of the density", "program": "our DFT code", "known_error": "In our tests on over 100 crystals, our DFT code's and VASP's mean charges of an element differed by 0.01 e in the median, and by about 0.3 e at most, in perchlorates, where our DFT code's match a calculation with all the electrons."}, "notes": ["Sites are numbered by element in the order of the structure's list, and are given only where an element's atoms differ by 0.05 e or more.", "A Bader charge is not an oxidation state: in a salt it's usually smaller, and in an alloy it also counts how the atoms share the space.", "Our own script averages the atoms' charges, and gives any maximum of the density on a bond between two like atoms of a non-metal or metalloid to those atoms.", "Electrons between the atoms, as in an electride, count as an atom's unless the density has a maximum there.", "The values leave out spin–orbit coupling."], "structure": {"cell": {"a": 10.338, "b": 4.082, "c": 10.698, "beta": 114.05}, "sites": [["Y", "4i", 0.0132, 0, 0.3396], ["Y", "4i", 0.19, 0, 0.1106], ["Cu", "4i", 0.3687, 0, 0.446], ["Cu", "4i", 0.4751, 0, 0.1061], ["Au", "4i", 0.283, 0, 0.6699]], "relaxed_in": "r²SCAN", "starting_structure": "a calculated one from the Alexandria database"}, "values": {"mean_charges_e": {"Y": 1.64, "Cu": -0.91, "Au": -1.47}, "charges_of_unlike_sites_e": {"Y1": 1.69, "Y2": 1.59, "Cu1": -0.5, "Cu2": -1.31}, "mean_basin_volumes_Å3": {"Y": 16.8, "Cu": 21.3, "Au": 26.9}}, "ground_state": {"method": "r²SCAN", "program": "our DFT code", "energy_above_hull_meV_per_atom": 78, "magnetic_order": "none"}, "run_times": {"this_property": ["Our DFT code, r²SCAN single point with Bader charges (10 atoms, 480 k-points): 32 s on 16 vCPUs (Intel Xeon)."]}}